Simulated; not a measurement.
{"material": "amorphous Sb₅₇Se₄₃", "nominal_atomic_percent": {"Sb": 57.0, "Se": 43.0}, "how_its_cells_were_made": "A learned potential (a NEP) cooled 6 melts of about 100 atoms (starting temperature 1200 K) at 0.7 to 2.1 K/ps, under 0.3 GPa, and another, PET-MAD, annealed them. VASP, in r²SCAN+rVV10 without spin, then relaxed each glass's atoms and volume at 0 K. The melts were cooled under a load, which was chosen to bring six trial glasses near their measured densities. So fast a quench leaves more disorder than a real glass has, and the composition may really crystallise or unmix.", "cell": "Number 2 of 6. One cell's values scatter about the glass's.", "atoms_in_the_cell": {"Sb": 58, "Se": 44}, "structure": {"method": "A learned potential's quench, last relaxed in r²SCAN+rVV10 by our DFT code.", "cubic_cell_side_angstrom": 14.714, "positions_angstrom": {"Sb": [[3.11, 4.55, 3.59], [4.11, 0.94, 8.54], [12.0, 14.0, 3.93], [12.14, 4.08, 9.83], [5.89, 12.18, 2.71], [14.15, 5.62, 3.72], [5.78, 6.85, 8.16], [11.05, 5.93, 5.49], [10.25, 1.65, 12.59], [10.01, 12.67, 2.25], [3.44, 8.93, 3.89], [4.41, 14.48, 1.8], [5.72, 1.59, 12.96], [7.86, 13.21, 12.96], [9.44, 4.93, 1.62], [2.28, 14.16, 14.54], [3.57, 12.42, 10.87], [10.67, 9.67, 5.34], [2.75, 3.83, 10.3], [1.25, 12.95, 8.09], [8.77, 7.87, 14.0], [12.42, 8.94, 2.08], [3.89, 0.64, 4.49], [9.23, 9.93, 11.34], [5.12, 12.86, 5.43], [13.7, 11.29, 4.63], [8.64, 8.82, 8.75], [8.38, 13.3, 6.15], [5.4, 9.93, 13.95], [5.13, 9.93, 10.86], [2.89, 11.1, 5.8], [0.55, 11.23, 12.6], [13.75, 11.24, 7.57], [12.01, 7.31, 14.47], [14.31, 2.7, 4.07], [10.32, 5.75, 8.31], [7.51, 4.55, 11.3], [13.18, 0.22, 0.78], [0.64, 8.98, 1.85], [2.53, 1.01, 10.94], [14.2, 7.43, 12.58], [2.96, 7.98, 10.8], [6.41, 6.31, 3.63], [0.14, 0.6, 9.4], [3.23, 5.01, 12.92], [1.4, 12.67, 3.94], [0.23, 14.55, 5.95], [0.33, 3.42, 0.15], [0.66, 8.81, 7.45], [9.75, 2.1, 7.08], [14.31, 4.61, 7.91], [11.94, 10.2, 10.31], [7.07, 0.84, 0.74], [11.81, 1.94, 2.75], [5.98, 9.76, 8.13], [11.65, 13.06, 10.45], [10.74, 13.54, 13.14], [6.52, 1.98, 4.65]], "Se": [[4.44, 12.9, 13.27], [0.77, 6.34, 1.62], [9.07, 7.53, 1.88], [7.83, 1.25, 11.46], [12.76, 3.5, 6.1], [7.76, 10.92, 14.39], [0.64, 12.18, 0.35], [0.76, 0.94, 1.78], [0.42, 4.85, 12.56], [3.22, 6.82, 8.48], [9.0, 7.75, 5.53], [8.93, 10.98, 3.89], [6.43, 6.89, 10.71], [12.9, 10.14, 12.81], [6.18, 7.47, 14.16], [13.35, 7.09, 7.99], [1.39, 1.86, 7.16], [12.04, 5.06, 1.12], [1.59, 5.85, 5.25], [13.54, 1.79, 13.45], [9.41, 5.53, 12.85], [14.6, 8.84, 4.63], [8.35, 4.12, 8.03], [3.98, 10.56, 1.9], [13.97, 13.52, 11.57], [11.0, 13.93, 6.3], [11.24, 1.75, 9.21], [6.43, 2.93, 2.22], [4.3, 6.32, 2.08], [5.07, 4.66, 5.31], [7.99, 14.55, 3.86], [10.09, 10.73, 7.73], [11.63, 11.11, 0.9], [1.07, 9.58, 9.99], [2.87, 2.93, 14.48], [5.14, 3.28, 9.39], [5.85, 8.61, 4.81], [9.52, 1.98, 0.32], [5.43, 13.52, 9.46], [9.45, 4.32, 4.23], [1.42, 8.58, 13.86], [8.1, 12.13, 10.59], [7.81, 0.53, 7.81], [5.96, 4.16, 13.41]]}}, "density": {"method": "The volume that VASP's r²SCAN+rVV10 gave after the learned potential's quench.", "known_error": "It was about 4% under the measured density in 32 chalcogenide glasses and films.", "g_per_cm3": 5.49}, "thermal_conductivity": {"method": "Calculated by the harmonic theory of Allen and Feldman, in r²SCAN+rVV10 without spin, by our plane-wave PAW DFT code. That relaxed the cell's atoms again at its volume, to 0.003 eV/Å, and found its force constants by perturbation theory, at 300 eV and Γ. They were interpolated to 4×4×4 wavevectors, with the long-ranged forces of the Born charges. A mode's diffusivity sums its couplings to the others by the heat flux, and we gave that sum's delta function a Gaussian's standard deviation of 0.31 meV, which is four spacings of the lower half of the modes. The modes have Bose–Einstein statistics, and the structure is frozen at every temperature. Anharmonicity, the long free paths of sound waves, any electrons' heat and a film's interfaces are left out.", "known_error": "It usually reads low, and it failed its check on changes. For about 35 chalcogenide glasses and films at room temperature, it gave a median of about 0.75 of the measured value, and 0.6 to 1.15 for eight in ten. Most bulk selenides read about 0.7, as did Ge₂Sb₂Te₅, the best-measured film, while one laboratory's films and two Te-rich glasses mostly read high. It followed the changes among bulk Ge–Ga–Se glasses, but among like tellurides it did worse than assuming none. Other temperatures are unchecked, and many such glasses soften or crystallise below 600 K.", "cautions": ["Some of these results are doubtful; see the notes after them."], "at_300_k_w_per_m_k": 0.162, "along_x_y_and_z_at_300_k_w_per_m_k": [0.153, 0.184, 0.15], "by_temperature_w_per_m_k": {"100 K": 0.148, "150 K": 0.156, "200 K": 0.16, "250 K": 0.161, "300 K": 0.162, "400 K": 0.163, "500 K": 0.164, "600 K": 0.164}, "notes_on_the_results": {"cautions": ["In this cell, some interpolated modes away from Γ are imaginary, and are left out."]}}, "dielectric_response": {"method": "Perturbation theory in r²SCAN+rVV10 by our DFT code, on one shifted k-point, with the ions' part from the harmonic modes at Γ. One soft mode can dominate that part in a cell.", "known_error": "These weren't checked against measurements, and defect levels in a quenched cell's gap can inflate them. In 99 chalcogenide cells the electronic constant was a median 6% above that of a method in VASP, and the static one 9%. In this cell, the program warned that the k-points may be too few for this response.", "electronic_dielectric_constant": 14.6, "static_dielectric_constant": 34.2, "mean_born_charges_e": {"Sb": 1.82, "Se": -2.4}}, "notes_on_the_results": {"remarks": ["1 of the 6 melts showed Bragg peaks at first, and ended amorphous only when cooled again, faster."]}, "run_times": ["r²SCAN+rVV10 relaxation, perturbation theory with a field and Allen–Feldman sums in our DFT code (102 atoms): 3,295 s on 16 vCPUs (AMD EPYC)."]}